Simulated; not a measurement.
{"material": "amorphous HfO₂ on monolayer WSe₂", "family": "amorphous insulators on monolayer channels", "design": {"channel": "WSe2", "host": "Hf", "guest": "Hf", "share": 0.4, "nitrogen": 0}, "what": "band alignment of amorphous HfO₂ and monolayer WSe₂, as the mean of 16 stacks", "method": "A stack is periodic, with one perfect trigonal prismatic sheet of 12 formula units between the two faces of a film of the insulator. The film was melted and quenched alone by the learned potential PET-MAD, with every mass set to 25 u, and four hydrogens on each face, which extra anions balance (two H₂O in an oxide). Restraints kept it within 21 Å, the anions apart, and each hydrogen on an anion near its face. That potential, with D3's dispersion, laid the sheet on the film and set the stack's height. Then r²SCAN+rVV10 relaxed its atoms for up to about eight steps at Γ, and r²SCAN at one other k-point lined up the sheet and the film's middle by the potentials at their atoms. The insulator's edges are medians over 6 cells of the glass alone, which PET-MAD quenched and r²SCAN relaxed. They are from PBE0 with 1/ε∞ of exact exchange, in one snapshot of PET-MAD's zero-point and 300 K vibrations. The sheet is cut from the 2H crystal, as r²SCAN+rVV10 relaxes that. Its edges are the free sheet's in HSE06, each moved as spin–orbit coupling moves r²SCAN's. The code is our DFT code, but for the crystal, the spin–orbit shifts and the glass's ε∞, which are VASP's. The optical permittivity is from r²SCAN in VASP.", "check_against_measurements": {"summary": "This method failed its check, against 20 barriers for holes by photoemission on MoS₂ and WS₂ of one or more layers. A change of insulator was 1.31 eV off (root mean square), where 0.5 was allowed and predicting no change gives 1.28. The values were 1.0 eV off, and the worst, one each of TiO₂ and ZnO, 2.5 eV. Three changes of channel on silica were 0.95 eV off, against 0.57. Six conduction edges by internal photoemission were from 0.4 eV too low to 1.4 eV too high. These figures are from before hydrogen was tethered to the anions in the melt. The channel's gap, which the barrier for electrons subtracts, is unchecked, as are the density, the permittivity and the bonds.", "properties": {}}, "caveats": ["The barriers rest on the dipoles of the film's faces, which the potential and the assumed amount of hydrogen set, and the standard errors leave that out. The potential feels no long-range field, and nothing keeps a film unpolarised. So a stack's barriers are for the film's middle, between faces whose own can differ by 2 eV. An insulator that is grown on a sheet may meet it quite differently, and its screening of the sheet's gap isn't included.", "A stack has a gap if r²SCAN gives it over 0.3 eV at its one k-point. The others are averaged in, and the mean is unsound if they are the majority.", "By our own rule, a cell is partly crystallised if its cations' strongest Bragg peak is over half a perfect crystal's. Glassy ones have 0.15 to 0.4 of it, and some lie between.", "The hybrid's gaps of these glasses can miss those of real films by about 2 eV either way. Silica's is 9.9 eV against a measured 8.9 (Afanas'ev and Stesmans, 2000).", "The quick quench leaves defects in some films, such as molecules of water, or silicon with under four anions."], "percent_of_stacks_with_a_gap": 100.0, "channel_gap_ev": 1.763, "values": {"electron_barrier_ev": 1.555, "hole_barrier_ev": 2.914, "insulator_gap_ev": 6.232, "density_g_cm3": 8.912, "optical_permittivity": 4.128}, "standard_errors_of_sampling": {"electron_barrier_ev": 0.076, "hole_barrier_ev": 0.102, "insulator_gap_ev": 0.142, "density_g_cm3": 0.178, "optical_permittivity": 0.071}, "standard_deviation_between_stacks_ev": 0.198, "with_the_glass_edges_from": {"r2scan": {"electron_barrier_ev": 0.9, "hole_barrier_ev": 1.989}, "hse06": {"electron_barrier_ev": 1.305, "hole_barrier_ev": 2.693}, "dielectric_dependent_pbe0_at_rest": {"electron_barrier_ev": 1.66, "hole_barrier_ev": 3.003}}, "partly_crystallised_but_counted_with_the_rest": {"stacks": "0 of 16", "cells_of_the_glass": "0 of 6"}, "estimate_for_four_sheets": {"how": "No such stack was calculated. Four free sheets' edges are placed by the potentials at their outermost sheet's atoms, in the monolayer's line-up. They are from a 6×6 k-mesh, which can widen the gap by about 0.1 eV.", "electron_barrier_ev": 1.671, "hole_barrier_ev": 2.971, "channel_gap_ev": 1.59}, "definitions": "The barrier for holes is the channel's valence edge less the insulator's, and that for electrons is the insulator's conduction edge less the channel's. By our own rule, the glass's valence edge passes over one filled level for every 20 anions, which in oxides usually puts it 0.2 to 0.7 eV under the highest, and with nitrogen can put it further. Its conduction edge passes over up to as many empty levels that are spread over fewer than ten atoms.", "run_times": ["r²SCAN and HSE06 on the channel in our DFT code, 2 runs (3 to 12 atoms): 24 to 45 s each on 16 vCPUs (AMD EPYC, Intel Xeon).", "melt, quench and vibrations of the glass with PET-MAD, 6 runs (99 atoms): 858 to 1,550 s each on 4 vCPUs (AMD EPYC, Intel Xeon).", "r²SCAN relaxation of the glass in our DFT code, 6 runs (99 atoms): 121 to 575 s each on 16 vCPUs (AMD EPYC, Intel Xeon).", "levels of the glass in our DFT code, once with HSE06 and twice with dielectric-dependent PBE0, 6 runs (99 atoms): 457 to 883 s each on 16 vCPUs (AMD EPYC, Intel Xeon).", "melt and quench of the film with PET-MAD, 16 runs (129 atoms): 1,407 to 2,046 s each on 4 vCPUs (AMD EPYC, Intel Xeon).", "relaxation of the sheet on the film with PET-MAD and D3, 16 runs (165 atoms): 352 to 694 s each on 4 vCPUs (AMD EPYC, Intel Xeon).", "r²SCAN+rVV10 relaxation of the stack in our DFT code, 16 runs (165 atoms): 98 to 439 s each on 16 vCPUs (AMD EPYC, Intel Xeon)."]}